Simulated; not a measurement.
{"formula": "Li2SrCdCl6", "space_group": "C2/c", "property": "orbital make-up of the electronic states", "method": {"name": "r²SCAN+rVV10, with Löwdin's projections of the states", "program": "our DFT code", "known_error": "In our tests on 61 crystals, our DFT code and VASP agreed within 0.05 eV on a centre and 1 point on a share nine times in ten, but another choice of orbitals often changes a share by 10 to 60% of itself, and typically moves a centre by 0.1 eV, or by 0.3 for an early metal's d and 0.7 for a metal's p."}, "notes": ["Our DFT code projects the states on free atoms' orbitals, made orthogonal by Löwdin's method, and our own script averages over energy, so counts and shares are approximate.", "A shell's centre is the mean energy of the middle 80% of its filled states, over all its element's atoms, and its marks are the means around their 10% and 90% points. Its count includes its share of the bonds, so a formally empty shell has one too.", "In our tests against measurement (in arXiv:1505.05245 and arXiv:2007.11150), r²SCAN put the d states of Zn and Cd 1.6 to 3.2 eV too high.", "Energies are from the valence-band top, and states are counted down to −17 eV. A shell may have gaps between its marks, so its centre is a mean and needn't be a level. Weight in a distant band can pull a mark far out, and the centre too.", "The shares of the highest filled and the lowest empty state are means over any states that are degenerate with them. Those within 0.3 eV can differ, since a flatter band nearby can outweigh that state.", "The empty d shell of Sr is projected on for the shares, and not for the counts.", "The d shell of Sr is wide enough to take in part of the neighbours' states, so its weight in the filled states can be too high.", "The remaining notes are on the crystal's structure and ground state.", "The gap of a halide in r²SCAN+rVV10 is typically 25 to 35% too narrow, by our tests."], "caution": "Some of these results are doubtful; see the notes after them.", "structure": {"cell": {"a": 12.127, "b": 11.896, "c": 7.016, "beta": 100.7}, "sites": [["Li", "8f", 0.1774, 0.0813, 0.2998], ["Sr", "4e", 0, 0.4002, 0.25], ["Cd", "4e", 0, 0.7877, 0.25], ["Cl", "8f", 0.1223, 0.2342, 0.0898], ["Cl", "8f", 0.1201, 0.4026, 0.6447], ["Cl", "8f", 0.1395, 0.084, 0.6193]], "relaxed_in": "r²SCAN+rVV10", "starting_structure": "a calculated one from the Alexandria database"}, "values": {"filled_shells": {"Cd 4d": {"electrons_per_atom": 10.0, "centre_eV": -6.34, "lower_mark_eV": -6.4, "upper_mark_eV": -6.0}, "Cl 3p": {"electrons_per_atom": 5.8, "centre_eV": -1.24, "lower_mark_eV": -2.5, "upper_mark_eV": -0.3}}, "shares_within_0.3_eV_of_the_valence_band_top_percent": {"Cl 3p": 97, "Cd 4d": 2, "the rest": 1}, "shares_within_0.3_eV_of_the_conduction_band_bottom_percent": {"Cl 3p": 15, "Sr 4d": 3, "the rest": 82}, "shares_of_the_highest_filled_state_percent": {"Cl 3p": 97, "Cd 4d": 2}, "shares_of_the_lowest_empty_state_percent": {"Cl 3p": 11, "Sr 4d": 3, "the rest": 86}}, "ground_state": {"method": "r²SCAN+rVV10", "program": "our DFT code", "energy_above_hull_meV_per_atom": 63, "magnetic_order": "none"}, "notes_on_the_results": {"notes": ["The rest of the states lies in shells that aren't named, such as most elements' outer s, or in no orbital, as between the atoms. At the conduction-band bottom it is so large that the named shells are a poor description. Most metals' empty p shells aren't projected on, so their neighbours' counts and shares take in part of that weight."]}, "run_times": {"this_property": ["Our DFT code, r²SCAN+rVV10 single point with density of states, 2 runs (20 atoms, 36 k-points, 392-point k-mesh for the density of states): 52 to 91 s each on 16 vCPUs (Intel Xeon).", "Of these, the runs added for the analysis of the shells (methods run: r²SCAN+rVV10) used 14 vCPU-minutes.", "Of these, the runs added for the analysis of the band edges (methods run: r²SCAN+rVV10) used 24 vCPU-minutes.", "A calculation may also rest on runs that weren't added for it."]}}